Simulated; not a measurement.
{"formula": "AgHg2BSe4", "space_group": "I-4", "property": "surface energy and band edges", "of": {"face": "(0 0 1)", "terminations": ["Ag (out of AgHg), with 2 Se at 1.61 Å beneath it as cut", "Hg (out of AgHg), with 2 Se at 1.61 Å beneath it as cut"]}, "method": {"name": "r²SCAN+rVV10 on a slab", "program": "dft"}, "notes": ["The cut shares one plane's atoms unevenly between the two sides, and a face that ends in a whole plane can have very different values.", "The cut breaks 6.0 Ag–Se (2.60 Å) and 6.0 Hg–Se (2.66 Å) bonds per nm², for the two new faces together.", "The slab's two sides differ, so its energy and stress are their means, and any pair of numbers is in the order of the terminations.", "The slab is bare and stoichiometric. A learned potential (PET-OMat) chose its cut.", "The values leave out spin–orbit coupling.", "The remaining notes are on the crystal's structure and ground state.", "r²SCAN+rVV10 puts Cu's and Ag's filled d levels too high, so such a compound's gap is typically 0.6 to 1.1 eV too narrow, and can close.", "With spin–orbit coupling a gap in r²SCAN+rVV10 is usually too narrow, so it needn't be nearer the real one than the gap without."], "caution": "Some of these results are doubtful; see the notes after them.", "structure": {"cell": {"a": 5.777, "c": 11.376}, "sites": [["Ag", "2a", 0, 0, 0], ["Hg", "2b", 0, 0, 0.5], ["Hg", "2c", 0, 0.5, 0.25], ["B", "2d", 0, 0.5, 0.75], ["Se", "8g", 0.1994, 0.2916, 0.8583]], "relaxed_in": "r²SCAN+rVV10", "starting_structure": "a calculated one from the Alexandria database", "slab": {"atoms": 32, "thickness_A": 22.8, "surface_cell": {"a": 5.78, "b": 5.78, "gamma": 90.0}}}, "values": {"mean_surface_energy_J_per_m2": null, "ionisation_energy_eV": null, "electron_affinity_eV": null}, "ground_state": {"method": "r²SCAN+rVV10", "program": "dft", "energy_above_hull_meV_per_atom": 49, "magnetic_order": "none"}, "notes_on_the_results": {"notes": ["As cut, the slab seems to have an electric field inside, from a polar cut or from charge that passes between its sides, and it wasn't relaxed. Another termination of this face needn't have one. Such a field tilts a slab's levels, and makes its energy depend on its thickness. So its figures are unreliable, and none is given as a value."], "on_the_method": {"known_error": "None applies, since it gives no value."}}, "run_times": {"this_property": ["The learned potential PET-OMat, first guess at the structure, which DFT may not use (8 atoms): 9 s on 4 vCPUs (AMD EPYC).", "The learned potential PET-OMat, screening and relaxations of candidate slabs, 4 runs (at most 128 atoms): from 1.7 min (1 face) to 8.9 min (13 faces) on 16 vCPUs (AMD EPYC), summing to 14 min.", "r²SCAN+rVV10 single point, 19 runs: from 20 s (48 atoms, 3 k-points, cell with vacuum) to 13 min (144 atoms, 20 k-points, cell with vacuum) on 16 vCPUs (AMD EPYC), summing to 45 min.", "r²SCAN+rVV10 single point, 9 runs: from 19 s (8 atoms, 144 k-points) to 2.8 min (48 atoms, 10 k-points, cell with vacuum) on 4 vCPUs, summing to 9.7 min.", "r²SCAN+rVV10 relaxation in a fixed cell, 2 runs (48 atoms, cell with vacuum): 7 s (8 k-points, 7 steps) and 7 s (6 k-points, 10 steps) on one H100 GPU.", "r²SCAN+rVV10 relaxation in a fixed cell, 2 runs (cell with vacuum): 3.2 min (80 atoms, 6 k-points, 10 steps) and 3.4 min (72 atoms, 8 k-points, 9 steps) on 16 vCPUs (AMD EPYC).", "r²SCAN+rVV10 single point with band energies, 2 runs (cell with vacuum): 3.8 min (80 atoms, 12 k-points, bands at 14 k-points) and 4.0 min (72 atoms, 10 k-points, bands at 22 k-points) on 16 vCPUs (AMD EPYC).", "r²SCAN+rVV10 single point with band energies, 2 runs (8 atoms, bands at 1 k-point): 10 s (75 k-points) and 10 s (5×5×5 k-mesh) on 4 vCPUs (AMD EPYC).", "HSE06 single point with band energies, 2 runs (8 atoms, 75 k-points): 31 s (bands at 2 k-points) and 33 s (bands at 3 k-points) on 16 vCPUs (AMD EPYC).", "HSE06 single point (8 atoms, 75 k-points): 37 s on 16 vCPUs (AMD EPYC).", "HSE06 single point (48 atoms, 3 k-points, cell with vacuum): 2.6 min on 16 vCPUs (AMD EPYC).", "Together these used 21 vCPU-hours and 14 s of an H100.", "These runs were for 7 cuts of its faces together."]}}